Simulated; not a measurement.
{"formula": "CaAg4ZnGa2", "space_group": "R-3m", "property": "plasma frequency and Fermi velocity", "method": {"name": "r²SCAN", "program": "The DFT code and BoltzTraP2 26.3.1", "known_error": "In our tests on 28 metals, its plasma frequencies missed the measured ones by 13% in the median and were mostly too high, most of all in the magnets Fe and FeSn, at 1.7 and 2.6 times the measured."}, "notes": ["BoltzTraP2 interpolated the bands from 144 irreducible k-points. The sums over the Fermi surface are at 300 K, without spin–orbit coupling. The plasma frequency is Drude's, unscreened. All electrons are taken to have one mean free path λ, which isn't calculated. Correlations that make electrons heavier are left out."], "values": {"plasma_frequency_eV": 6.18, "rms_fermi_velocity_1e5_m_per_s": 9.3, "resistivity_times_mean_free_path_1e-16_ohm_m2": 12.3, "lowest_plasma_frequency_eV": 4.81, "highest_plasma_frequency_eV": 6.77, "resistivity_times_mean_free_path_along_best_axis_1e-16_ohm_m2": 10.5, "resistivity_times_mean_free_path_along_worst_axis_1e-16_ohm_m2": 18.8}, "structure": {"cell": {"a": 4.476, "c": 26.256}, "sites": [["Ca", "3a", 0, 0, 0], ["Ag", "6c", 0, 0, 0.1346], ["Ag", "6c", 0, 0, 0.4028], ["Zn", "3b", 0, 0, 0.5], ["Ga", "6c", 0, 0, 0.2519]], "relaxed_in": "r²SCAN", "starting_structure": "a calculated one from the Alexandria database"}, "ground_state": {"method": "r²SCAN", "program": "dft", "energy_above_hull_meV_per_atom": 126, "magnetic_order": "none"}, "notes_on_the_results": {"notes": ["The plasma frequency is 6.77 eV in the ab plane and 4.81 along c, with a root mean square of 6.18. On their own k-mesh, these sums have 0.32 states per eV and atom at the Fermi level.", "The resistivity times λ is 10.5 × 10⁻¹⁶ Ω m² in the ab plane and 18.8 along c, with a harmonic mean of 12.3."]}, "run_times": {"this_property": ["r²SCAN single point with band energies (8 atoms, 392 k-points, bands at 66 k-points): 35 s on 4 vCPUs (Intel Xeon).", "r²SCAN single point with band energies, 2 runs (8 atoms, 392 k-points): 7 s (bands at 144 k-points) and 14 s (bands at 320 k-points) on 16 vCPUs.", "BoltzTraP2, band interpolation and Boltzmann transport, 2 runs (8 atoms, 6 bands): 16 s (66 irreducible k-points) and 17 s (144 irreducible k-points) on 4 vCPUs (AMD EPYC).", "Together these used 10 vCPU-minutes."]}}